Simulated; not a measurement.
{"formula": "La4InGa2", "space_group": "R-3m", "property": "plasma frequency and Fermi velocity", "method": {"name": "r²SCAN", "program": "The DFT code and BoltzTraP2 26.3.1", "known_error": "In our tests on 28 metals, its plasma frequencies missed the measured ones by 13% in the median and were mostly too high, most of all in the magnets Fe and FeSn, at 1.7 and 2.6 times the measured."}, "notes": ["BoltzTraP2 interpolated the bands from 290 irreducible k-points. The sums over the Fermi surface are at 300 K, without spin–orbit coupling. The plasma frequency is Drude's, unscreened. All electrons are taken to have one mean free path λ, which isn't calculated. Correlations that make electrons heavier are left out."], "structure": {"cell": {"a": 5.335, "c": 25.956}, "sites": [["La", "6c", 0, 0, 0.132], ["La", "6c", 0, 0, 0.3837], ["In", "3a", 0, 0, 0], ["Ga", "6c", 0, 0, 0.2514]], "relaxed_in": "r²SCAN", "starting_structure": "a calculated one from the Alexandria database"}, "values": {"plasma_frequency_eV": 2.55, "rms_fermi_velocity_1e5_m_per_s": 2.67, "resistivity_times_mean_free_path_1e-16_ohm_m2": 21.7, "lowest_plasma_frequency_eV": 2.37, "highest_plasma_frequency_eV": 2.64, "resistivity_times_mean_free_path_along_best_axis_1e-16_ohm_m2": 20.7, "resistivity_times_mean_free_path_along_worst_axis_1e-16_ohm_m2": 24.0}, "ground_state": {"method": "r²SCAN", "program": "dft", "energy_above_hull_meV_per_atom": 112, "magnetic_order": "none"}, "notes_on_the_results": {"notes": ["The plasma frequency is 2.64 eV in the ab plane and 2.37 along c, with a root mean square of 2.55. On their own k-mesh, these sums have 1.07 states per eV and atom at the Fermi level.", "The resistivity times λ is 20.7 × 10⁻¹⁶ Ω m² in the ab plane and 24.0 along c, with a harmonic mean of 21.7."]}, "run_times": {"this_property": ["r²SCAN single point with band energies (7 atoms, 242 k-points, bands at 48 k-points): 24 s on 4 vCPUs (Intel Xeon).", "r²SCAN single point with band energies, 4 runs (7 atoms, 242 k-points): from 12 s (bands at 132 k-points) to 29 s (bands at 320 k-points) on 16 vCPUs (Intel Xeon), summing to 85 s.", "BoltzTraP2, band interpolation and Boltzmann transport, 3 runs (7 atoms): from 2 s (6 bands, 48 irreducible k-points) to 3 s (6 bands, 290 irreducible k-points) on 4 vCPUs (AMD EPYC), summing to 7 s.", "Together these used 25 vCPU-minutes."]}}